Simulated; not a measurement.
{"formula": "Mn2Pt5Cu", "space_group": "I4/mmm", "property": "magnetic moments under pressure", "method": {"name": "r²SCAN, from cells of slightly less and more volume with the shape and atoms relaxed, at 0 K", "program": "dft", "known_error": "In our tests of r²SCAN on three strongly magnetic metals, the net moment's fall with pressure was within 12% of the measured one in two of them, but three times too small in YFe₂, and in 29 crystals whose d ln m/d ln V was 1 or more, another meta-GGA found no magnetic order in half, and typically differed by a factor of two in the rest."}, "notes": ["The values leave out spin–orbit coupling.", "The remaining notes are on the crystal's structure and ground state.", "r²SCAN can give a metal moments that are too large, or that the real one lacks, and can choose the wrong order."], "structure": {"cell": {"a": 5.523, "c": 7.634}, "sites": [["Mn", "4c", 0, 0.5, 0], ["Pt", "2a", 0, 0, 0], ["Pt", "8f", 0.25, 0.25, 0.25], ["Cu", "2b", 0, 0, 0.5]], "relaxed_in": "r²SCAN", "starting_structure": "a guess, made by putting other elements into another crystal's structure, and relaxing or resizing it with learned potentials"}, "values": {"log_moment_slope_with_log_volume": 0.27, "hydrostatic_bulk_modulus_GPa": 214}, "ground_state": {"method": "r²SCAN", "program": "dft", "energy_above_hull_meV_per_atom": 0, "magnetic_order": "ferromagnetic"}, "notes_on_the_results": {"notes": ["With 2% less and more volume (steps of 0.02 in ln V), and the shape and atoms relaxed, in the same magnetic order, the pressure changes by +4.52 and −4.05 GPa, which is a bulk modulus of 214 GPa. Each 1% of volume changes a by 0.33% and c by 0.34%.", "The integral of the spin density's size, which is 1.19 μB per atom, changes by −0.54% when squeezed and by +0.54% when stretched, so d ln m/d ln V is 0.27. The net moment changes by −0.036 and +0.042 μB per formula unit."]}, "run_times": {"this_property": ["r²SCAN relaxation in a fixed cell, 7 runs (8 atoms, 9×9×9 k-mesh, spin-polarised, 1 step): 9 to 15 s each on 16 vCPUs, summing to 87 s."]}}